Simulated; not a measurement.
{"formula": "IrAsSe", "space_group": "P2_13", "property": "effective masses", "method": {"name": "r²SCAN without spin–orbit coupling or phonons, as the bare bands' conductivity masses, averaged over each edge's carriers at 300 K", "program": "The DFT code and BoltzTraP2 26.3.1", "known_error": "In our tests against HSE06 with spin–orbit coupling, r²SCAN's mean masses were 8% off for the electrons of 12 semiconductors and 13% off for the holes of nine, which were mostly too light."}, "notes": ["The distance to the next band is the least at one k-point, among the states within 0.1 eV of the edge.", "Spin–orbit coupling on its heavy atoms can change the masses markedly.", "Coordinates of k are in the reciprocal axes of the conventional cell.", "The remaining notes are on the crystal's structure and ground state.", "The gap in r²SCAN is typically 20 to 30% too narrow, by our tests."], "values": {"electron_mass_mₑ": 1.1, "electron_density_of_states_mass_mₑ": 0.97, "effective_density_of_conduction_states_at_300_K_per_cm3": 2.4e+19, "conduction_bottom_at": "Γ", "distance_to_the_next_conduction_band_eV": 0.3, "hole_mass_mₑ": 0.52, "hole_density_of_states_mass_mₑ": 2.8, "effective_density_of_valence_states_at_300_K_per_cm3": 1.2e+20, "valence_top_at": "near k = (0.4, 0.4, 0)", "distance_to_the_next_valence_band_eV": 0.0}, "structure": {"cell": {"a": 5.972}, "sites": [["Ir", "4a", 0.005, 0.005, 0.005], ["As", "4a", 0.6193, 0.6193, 0.6193], ["Se", "4a", 0.3831, 0.3831, 0.3831]], "relaxed_in": "r²SCAN", "starting_structure": "a calculated one from the Materials Project"}, "ground_state": {"method": "r²SCAN", "program": "dft", "energy_above_hull_meV_per_atom": 8, "magnetic_order": "none"}, "notes_on_the_results": {"notes": ["The remaining notes are on the crystal's structure and ground state.", "The crystal lies 8 meV per atom above another structure of this formula, one from OQMD in space group Pca2_1."]}, "run_times": {"this_property": ["r²SCAN single point with band energies, 2 runs (12 atoms, 54 k-points): 7 s (bands at 1 k-point) and 12 s (bands at 22 k-points) on 4 vCPUs (AMD EPYC).", "r²SCAN single point with band energies, 5 runs (12 atoms, 54 k-points): from 17 s (bands at 139 k-points) to 39 s (bands at 320 k-points) on 16 vCPUs (AMD EPYC), summing to 2.2 min.", "BoltzTraP2, band interpolation and Boltzmann transport (12 atoms, 8 bands, 625 irreducible k-points): 21 s on 4 vCPUs (AMD EPYC).", "Together these used 38 vCPU-minutes."]}}